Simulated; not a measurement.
{"formula": "Na4CrSbO6", "space_group": "C2", "property": "band gap", "method": {"name": "HSE06, without phonons or spin–orbit coupling, but for the values that name the coupling", "program": "dft", "known_error": "In our tests on 44 magnetic insulators of 3d metals, HSE06 missed the measured gap, mostly an edge of absorption, by 0.7 eV on average, and was usually too wide."}, "notes": ["Whether the gap is direct is judged in the zone of the magnetic cell, which is twice as large as the crystal's primitive cell and folds its bands.", "Excitations within a partly filled d shell can absorb light far below this gap.", "That is with the moments along c, and is only an estimate, since a magnet's band edges may be other states in the two methods.", "The remaining notes are on the crystal's structure and ground state.", "r²SCAN+U can choose the wrong magnetic order, or give one to a crystal that really has none."], "values": {"band_gap_eV": 4.2, "gap_type": "indirect", "least_direct_gap_eV": 4.25, "band_gap_with_spin_orbit_eV": 4.2, "sizes_of_the_largest_moments_within_atomic_spheres_μB": {"Cr": 2.51}}, "structure": {"cell": {"a": 5.383, "b": 9.318, "c": 5.676, "beta": 108.78}, "sites": [["Na", "2a", 0, 0, 0], ["Na", "2a", 0, 0.3152, 0], ["Na", "2a", 0, 0.6655, 0], ["Na", "2b", 0, 0.1587, 0.5], ["Cr", "2b", 0, 0.8264, 0.5], ["Sb", "2b", 0, 0.4918, 0.5], ["O", "4c", 0.1991, 0.6571, 0.707], ["O", "4c", 0.2412, 0.474, 0.2938], ["O", "4c", 0.2467, 0.8455, 0.2934]], "relaxed_in": "r²SCAN+U (U = 1 eV on Cr)", "starting_structure": "a calculated one from the Open Quantum Materials Database"}, "ground_state": {"method": "r²SCAN+U", "program": "dft", "energy_above_hull_meV_per_atom": 0, "band_gap_eV": 2.97, "band_gap_with_spin_orbit_eV": 2.97, "magnetic_order": "antiferromagnetic"}, "notes_on_the_results": {"notes": ["Spin–orbit coupling doesn't change the gap in r²SCAN+U on this structure, and so is taken not to change HSE06's."]}, "run_times": {"this_property": ["HSE06 single point with band energies (24 atoms, 32 k-points, bands at 4 k-points, spin-polarised): 93 s on 16 vCPUs (AMD EPYC)."]}}